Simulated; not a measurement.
{"formula": "Sr2Ag3AlSn4", "space_group": "P-4m2", "property": "phonon-limited electrical resistivity", "method": {"name": "An attempt at harmonic phonons and their coupling to the electrons by linear response in r²SCAN, without spin–orbit coupling", "program": "dft", "known_error": "In our tests, several metals that have been made had an imaginary phonon in PBEsol, and of the 48 that didn't, three had one in r²SCAN."}, "structure": {"cell": {"a": 4.541, "c": 12.246}, "sites": [["Sr", "2g", 0, 0.5, 0.2497], ["Ag", "1a", 0, 0, 0], ["Ag", "2g", 0, 0.5, 0.6431], ["Al", "1b", 0.5, 0.5, 0], ["Sn", "1c", 0.5, 0.5, 0.5], ["Sn", "1d", 0, 0, 0.5], ["Sn", "2g", 0, 0.5, 0.8647]], "relaxed_in": "r²SCAN", "starting_structure": "a calculated one from the Alexandria database"}, "values": {"resistivity_300K_microohm_cm": null}, "ground_state": {"method": "r²SCAN", "program": "dft", "energy_above_hull_meV_per_atom": 4, "magnetic_order": "none"}, "notes_on_the_results": {"notes": ["No value is given. Its phonons are real at the calculated wavevectors but come out imaginary between them, as they do in a crystal that is nearly unstable, or on a mesh that is too coarse. One such is 1.7i meV, which may be a real instability or the interpolation's fault. There were 2 runs, in which the phonons' mesh, the k-points and the Fermi surface's mesh stood for supercells of the following widths. At 12, 37 and 98 Å, a calculated phonon was imaginary, at 0.6i meV. At 12, 49 and 98 Å, some phonons came out imaginary between the calculated wavevectors. No larger mesh was tried, by our limits on a calculation's memory and time."]}, "run_times": {"this_property": ["r²SCAN single point, 2 runs (10 atoms): 17 s (36 k-points) and 50 s (384 k-points) on 4 vCPUs (Intel Xeon).", "r²SCAN relaxation (10 atoms, 144 k-points, 2 steps): 37 s on 4 vCPUs (Intel Xeon).", "r²SCAN DFPT electron–phonon coupling with its ground state, Boltzmann resistivity and Eliashberg equations, completed despite an imaginary phonon, 2 runs (10 atoms, 9-point q-mesh, 4,608-point fine k- and q-mesh): 18 min (243 k-points) and 23 min (576 k-points) on 60 vCPUs (Intel Xeon).", "Together these used 42 vCPU-hours."]}}